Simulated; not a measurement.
{"material": "amorphous Si₅₃Al₄₇ oxynitride with 29% N", "family": "silicate glasses and oxynitrides", "design": {"base": "Si", "second": "Al", "second_percent": 47, "third": null, "third_percent": 0, "fourth": null, "fourth_percent": 0, "nitrogen": 29}, "nominal_atomic_percent": {"Al": 18.49, "N": 17.59, "O": 43.06, "Si": 20.85}, "method": "One cell of this glass, which learned potentials quenched from the melt and DFT then relaxed. One cell's values scatter about the glass's. Springs kept the hot anions from pairing. So fast a quench leaves more disorder than a real glass has, and the composition may really crystallise or unmix. VASP then calculated the cells in r²SCAN+rVV10 at one k-point, without spin. A cell counts as relaxed if no force is over 0.15 eV/Å. A learned potential proposes how the ions follow a strain or a field, and directions in which it slides are pinned. That can leave one cell's modulus a fifth too high. The moduli are Voigt's averages, an upper bound. Neighbours are counted within 1.32 times the cation's usual distance to its three nearest anions, and their means are over the cations. The mean bond length averages each kind of bond's median. The formation energy is from the elements' crystals and molecules, whose runs had their own cutoff and k-meshes, with no correction. The electrons' responses are plain r²SCAN's. The spectrum is of independent electrons on a finer mesh, with the empty bands raised by HSE06's shift. Tauc's line is fitted where α is 30,000 to 200,000 per cm, and no gap is given where it ends well below the cells' lowest transitions. The index is at 633 nm, from ε∞ in a finite field, with that spectrum's dispersion.", "check_against_measurements": {"summary": "Against measurements on dense films and bulk glasses of oxides and oxynitrides, this method's mean error, and its root-mean-square error in a change, were: density 1% low and 5% (45 cases); Young's modulus 18% low and 21% (29 cases); index 1% high and 3% (34 cases); dielectric constant κ 3% low and 37% (76 cases); Tauc gap 13% low and 23% (31 cases, and 1 with no value). Over amorphous materials of all sorts, they were 1% high and 2% for 50 bond lengths, and 1% high and 13% for 53 coordination numbers. No formation energy or thermal conductivity was compared.", "properties": {"density": {"bar": "met", "least_change_taken_as_resolved": "12%"}, "Young's modulus": {"bar": "missed, with an error in a change of 21% (23% among films), against a bar of 11% and 64% for predicting no change", "least_change_taken_as_resolved": "26%"}, "refractive index": {"bar": "missed, with an error in a change of 4.1% among films, against a bar of 3.5% and 19% for predicting no change", "least_change_taken_as_resolved": "7%"}, "dielectric constant κ": {"bar": "missed, with an error in a change of 37% (45% among films), against a bar of 15% and 90% for predicting no change", "least_change_taken_as_resolved": "45%"}, "Tauc gap": {"bar": "missed, with an error in a change of 23%, against a bar of 9% and 39% for predicting no change", "least_change_taken_as_resolved": "26%"}, "mean bond length": {"bar": "missed, with an error in a change of 2.7% among films, against a bar of 2% and 22% for predicting no change", "least_change_taken_as_resolved": "4%"}, "mean coordination number": {"bar": "missed, with an error in a change of 13% (15% among films), against a bar of 10% and 69% for predicting no change", "least_change_taken_as_resolved": "17%"}}}, "atoms_in_the_cell": {"Al": 18, "N": 18, "O": 42, "Si": 21}, "density_g_per_cm3": 3.015, "youngs_modulus_gpa": 144.898, "mean_coordination": 4.205, "mean_bond_length_angstrom": 1.756, "formation_energy_ev_per_atom": -2.448, "bulk_modulus_gpa": 100.425, "shear_modulus_gpa": 57.521, "failures": [], "structure_from_the_learned_potential": {"cubic_cell_side_angstrom": 10.335, "positions_angstrom": {"Al": [[5.346, 3.392, 4.718], [10.262, 9.645, 0.742], [7.376, 4.695, 0.236], [0.637, 8.36, 3.237], [4.6, 5.259, 2.763], [6.143, 7.508, 1.265], [9.647, 1.72, 7.677], [6.933, 0.802, 8.39], [3.404, 7.412, 1.057], [1.388, 0.91, 2.385], [8.28, 1.435, 4.821], [1.433, 4.072, 1.774], [3.856, 3.774, 7.272], [0.295, 2.711, 4.573], [3.727, 3.825, 0.068], [8.984, 6.184, 2.551], [0.799, 2.5, 9.886], [9.147, 2.008, 1.624]], "N": [[7.036, 9.028, 1.925], [8.38, 4.681, 6.964], [1.734, 8.765, 4.597], [2.126, 6.661, 10.199], [7.544, 6.269, 1.338], [0.698, 5.463, 8.059], [1.892, 3.891, 10.081], [6.368, 4.75, 8.943], [8.874, 0.474, 0.706], [9.884, 7.861, 0.551], [3.725, 5.018, 8.671], [8.707, 0.264, 8.118], [0.227, 5.504, 1.882], [0.593, 2.353, 1.417], [6.396, 0.732, 10.157], [8.801, 5.55, 9.652], [4.722, 7.099, 2.529], [7.339, 8.345, 9.758]], "O": [[1.081, 1.537, 8.351], [2.043, 6.128, 4.497], [0.947, 1.092, 4.263], [10.28, 8.181, 8.032], [3.36, 4.6, 1.675], [9.665, 3.142, 8.861], [5.501, 4.023, 6.462], [6.683, 7.865, 4.254], [4.555, 1.865, 4.645], [3.663, 2.189, 7.923], [5.982, 9.816, 7.749], [9.907, 6.653, 5.915], [8.45, 5.079, 4.009], [5.358, 3.262, 0.465], [2.556, 3.93, 6.163], [8.031, 10.201, 4.239], [9.088, 2.459, 3.455], [3.042, 0.797, 2.709], [1.779, 7.69, 2.048], [6.101, 4.329, 3.178], [3.758, 1.389, 0.269], [7.958, 3.463, 1.614], [4.184, 7.519, 5.188], [4.827, 9.65, 3.859], [1.545, 0.031, 0.434], [9.522, 2.007, 5.938], [4.013, 4.584, 4.282], [7.926, 8.242, 7.053], [7.112, 2.393, 7.672], [0.263, 9.869, 2.484], [0.179, 4.273, 5.32], [10.122, 9.76, 6.038], [9.177, 7.807, 3.39], [1.675, 3.574, 3.589], [4.981, 6.626, 0.09], [5.542, 1.365, 2.308], [3.915, 9.042, 0.645], [7.091, 2.766, 4.613], [5.59, 7.166, 7.912], [2.288, 0.471, 6.322], [3.036, 10.091, 8.692], [2.113, 7.305, 6.821]], "Si": [[7.748, 8.828, 3.446], [7.437, 9.902, 0.517], [4.454, 0.822, 3.426], [3.107, 10.224, 10.3], [6.649, 8.404, 8.08], [9.488, 4.758, 8.382], [2.575, 7.478, 5.273], [8.479, 7.084, 10.317], [9.252, 5.194, 5.583], [5.079, 8.068, 3.944], [2.045, 5.343, 9.165], [5.176, 5.964, 8.923], [7.648, 3.691, 3.301], [1.197, 10.171, 5.329], [9.213, 9.228, 7.315], [2.588, 1.009, 7.792], [0.84, 6.803, 0.961], [6.852, 3.978, 7.51], [2.404, 4.559, 4.705], [5.345, 1.642, 0.719], [0.582, 6.94, 7.207]]}}, "structure_relaxed_by_dft": {"cubic_cell_side_angstrom": 10.327, "positions_angstrom": {"Al": [[5.342, 3.391, 4.715], [10.258, 9.642, 0.751], [7.355, 4.686, 0.234], [0.637, 8.347, 3.243], [4.602, 5.24, 2.749], [6.143, 7.5, 1.257], [9.645, 1.721, 7.668], [6.914, 0.804, 8.363], [3.407, 7.414, 1.056], [1.392, 0.907, 2.386], [8.272, 1.43, 4.835], [1.438, 4.069, 1.766], [3.852, 3.772, 7.265], [0.296, 2.716, 4.563], [3.716, 3.779, 0.071], [8.981, 6.17, 2.549], [0.786, 2.497, 9.883], [9.137, 2.006, 1.621]], "N": [[7.037, 9.015, 1.925], [8.369, 4.678, 6.951], [1.752, 8.768, 4.59], [2.131, 6.658, 10.193], [7.543, 6.261, 1.336], [0.695, 5.461, 8.05], [1.882, 3.889, 10.073], [6.361, 4.751, 8.932], [8.868, 0.474, 0.693], [9.881, 7.859, 0.542], [3.72, 5.005, 8.667], [8.685, 0.27, 8.083], [0.234, 5.507, 1.88], [0.592, 2.348, 1.421], [6.381, 0.728, 10.14], [8.783, 5.548, 9.635], [4.715, 7.091, 2.529], [7.319, 8.339, 9.751]], "O": [[1.081, 1.53, 8.352], [2.041, 6.13, 4.494], [0.955, 1.099, 4.258], [10.268, 8.187, 8.021], [3.361, 4.562, 1.677], [9.657, 3.139, 8.847], [5.492, 4.033, 6.45], [6.684, 7.84, 4.252], [4.547, 1.862, 4.653], [3.668, 2.186, 7.914], [5.961, 9.808, 7.735], [9.899, 6.659, 5.904], [8.439, 5.075, 4.003], [5.379, 3.283, 0.48], [2.545, 3.924, 6.161], [8.021, 10.187, 4.25], [9.073, 2.46, 3.452], [3.047, 0.783, 2.704], [1.783, 7.689, 2.048], [6.098, 4.317, 3.184], [3.76, 1.428, 0.278], [7.948, 3.457, 1.608], [4.191, 7.509, 5.198], [4.836, 9.638, 3.863], [1.552, 0.038, 0.454], [9.53, 2.013, 5.933], [4.009, 4.576, 4.275], [7.909, 8.227, 7.04], [7.093, 2.398, 7.665], [0.265, 9.859, 2.492], [0.176, 4.28, 5.302], [10.113, 9.747, 6.017], [9.172, 7.798, 3.385], [1.672, 3.572, 3.582], [4.975, 6.625, 0.095], [5.553, 1.361, 2.314], [3.922, 9.048, 0.66], [7.082, 2.756, 4.619], [5.57, 7.159, 7.906], [2.289, 0.467, 6.323], [3.045, 10.09, 8.704], [2.116, 7.304, 6.824]], "Si": [[7.745, 8.816, 3.45], [7.428, 9.894, 0.514], [4.457, 0.819, 3.433], [3.115, 10.237, 10.313], [6.631, 8.394, 8.071], [9.478, 4.757, 8.371], [2.578, 7.478, 5.275], [8.473, 7.079, 10.304], [9.24, 5.2, 5.575], [5.079, 8.05, 3.945], [2.043, 5.34, 9.158], [5.161, 5.955, 8.92], [7.644, 3.677, 3.302], [1.201, 10.168, 5.322], [9.196, 9.221, 7.293], [2.59, 1.006, 7.791], [0.845, 6.804, 0.957], [6.839, 3.984, 7.5], [2.4, 4.557, 4.7], [5.362, 1.657, 0.724], [0.58, 6.941, 7.203]]}}, "run_times": ["melt and quench on the learned potential PET-MAD-S 1.6 (with VASP's single points, to correct its pressure), 6 runs (99 to 102 atoms): 6,686 to 7,629 s each on 4 vCPUs (AMD EPYC).", "r²SCAN+rVV10 relaxation in VASP, 6 runs (99 to 102 atoms): 196 to 326 s each on 16 vCPUs (AMD EPYC, Intel Xeon).", "r²SCAN response to a field in VASP, 4 runs (99 to 102 atoms): 587 to 1,181 s each on 16 vCPUs (AMD EPYC, Intel Xeon).", "r²SCAN+rVV10 force constants in VASP, 4 runs (99 to 102 atoms): 426 to 818 s each on 16 vCPUs (AMD EPYC, Intel Xeon).", "r²SCAN+rVV10 elastic constants in VASP, 6 runs (99 to 102 atoms): 581 to 1,021 s each on 16 vCPUs (AMD EPYC).", "HSE06 levels in VASP, 4 runs (99 to 102 atoms): 116 to 159 s each on 16 vCPUs (AMD EPYC).", "r²SCAN optical spectrum in VASP, 4 runs (99 to 102 atoms): 412 to 626 s each on 16 vCPUs (AMD EPYC, Intel Xeon)."]}